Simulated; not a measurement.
{"material": "amorphous SiO₂/largely crystalline HfO₂ with an oxide layer of 50% Pr and 50% Ti, at 3.6×10¹⁴ cations/cm²", "family": "thinner and thicker dipole layers between amorphous silica and largely crystalline hafnia", "design": {"dopant": "Pr", "codopant": "Ti", "share": 50, "cations": 4}, "added_cations_1e14_per_cm2": {"Pr": 1.81, "Ti": 1.81}, "method": "Learned potentials made this structure. NEP89 quenched the two films, and PET-MAD relaxed them, and then, with every mass set to 25 u, melted the middle of the stack at 5000 K, held it at 3200 K for 4.5 ps, cooled it to 1400 K in 9 ps and then to 100 K, and relaxed it. r²SCAN in our DFT code at 500 eV (PAW, Γ point, dipole correction) then relaxed it for up to 12 steps, towards 0.12 eV/Å. Atoms tagged 0 stayed where the potentials put them, and those tagged 2 moved as one body. The undoped stacks' and crystalline oxides' values were calculated beforehand in our DFT code, with the same PAW files. A threshold shift is the vacuum step of a blank, which is the same stack with a layer of HfO₂, less this stack's. The learned potential is poor for open 4f shells, so it melted La in place of Pr, and only the DFT relaxation tells the two apart. There Pr is trivalent, with its 4f electrons held in the core, so their levels are left out of the gap. The blank's layer has as many cations as this one. What HSE06 adds to the blank is taken from a blank with eight. No cell was tested for whether bonds still join the silica to the hafnia.", "check_against_measurements": "At this dose the method failed its check. With La, Al and Y, mean shifts from the blank were 0.165 V off, where predicting no shift gives 0.166, though the three came out in the measured order. From the stack with no layer, which wasn't the check's zero, they were 0.05 V off. The measured values were interpolated or scaled from other doses, and the other elements and quantities are unchecked at this one. No measured shift was compared for Pr. Measured with Ti alone, in other stacks: about +0.25 V for 1 nm of its oxide (Maeng et al., Applied Physics Letters 96, 082905, 2010).", "limits": "There is no silicon channel, gate metal or fixed charge, and the layer was put at the interface by hand. The potentials have no explicit long-range electrostatics. PET-MAD's energies favour large dipoles more than r²SCAN's do, so it probably exaggerates differences between layers. The slab's free faces can set its gap. The melt's height is fixed by an assumed volume for each oxide, which the added thickness mostly repeats.", "note": "This is one small glass. Its step scatters from glass to glass by 0.6 to 1.2 V, depending on the layer, so only the mean of many is a prediction. A state's shares are as our DFT code divides it among the atoms, and another division would give other shares.", "caution": "Some of these results are doubtful; see the notes after them.", "zero_of_the_shifts": "The blank only adds HfO₂ to HfO₂, which should shift nothing, yet its vacuum step lies 0.21 ± 0.05 V from that of the stack with no layer, for an unknown cause. So the zero of these shifts is unsure by about that much, and those from the blank were mostly more negative than the measured ones.", "threshold_shift_of_all_cells_V": {"mean": -0.266, "standard_error": 0.067, "cells": 128, "mean_from_the_stack_with_no_layer": -0.053}, "r2SCAN": {"vacuum_step_hafnia_less_silica_eV": -0.261, "slab_gap_eV": 3.853, "highest_filled_state_shares": {"O": 0.93, "Si": 0.0, "Hf": 0.05, "Ti": 0.01, "Pr": 0.01}, "lowest_empty_state_shares": {"O": 0.21, "Si": 0.01, "Hf": 0.06, "Ti": 0.72, "Pr": 0.0}, "threshold_shift_V": -0.99, "largest_force_left_eV_per_angstrom": 0.088, "dopants": {"Pr": {"effective_coordination_number": 3.85, "oxygen_bond_angstrom": 2.341, "share_of_its_oxygens_on_Si": 0.12, "share_of_its_oxygens_on_Hf": 0.88}, "Ti": {"effective_coordination_number": 4.41, "oxygen_bond_angstrom": 1.897, "share_of_its_oxygens_on_Si": 0.09, "share_of_its_oxygens_on_Hf": 0.91}}, "Si_O_Si_bridges": 46, "oxygens_on_one_Si": 4, "O_O_bonds": 0}, "structure_from_the_learned_potentials": {"cell_angstrom": [10.5, 10.5, 28.0], "elements": "O O Si O O O O O O Si Si Si Si O O Si O Si O O O Si Si O O Si O O Si O O O O Si O Si Si O O Si O O O O O O O O Si O O O Si O O O O Si Si Si Si O Si Si O O O O O Si O O Hf O O Hf O Hf Hf O O O Hf Hf O O Hf O Hf O Hf O O O Hf O Hf O O O O O Hf O O O O O O O O O O O O O O O O Hf O O Hf Hf O O O Hf O O Hf Hf O O O Hf O O Hf Hf O Hf Hf Hf Ti Pr Pr O O O O O O Ti O", "tags": "11001001010010001110111011101010100111100110100101100101011000010011101021212121212121112222221211111221222211121111211111121122221122221221212211111111111", "positions_angstrom": [[0.631, 3.238, 12.632], [4.261, 8.45, 9.912], [0.344, 5.976, 6.226], [9.718, 9.804, 5.415], [7.155, 5.868, 11.707], [4.152, 6.838, 7.913], [7.251, 0.693, 5.299], [9.563, 4.894, 11.051], [0.529, 8.757, 7.533], [6.717, 10.302, 11.391], [0.458, 9.596, 8.905], [3.5, 6.407, 6.486], [3.692, 5.357, 11.36], [6.832, 5.11, 6.776], [0.654, 3.058, 7.958], [5.507, 4.121, 6.644], [6.833, 10.362, 9.792], [9.315, 8.691, 11.289], [7.795, 5.557, 9.136], [6.113, 8.684, 7.919], [2.073, 2.2, 10.021], [5.392, 3.578, 9.713], [8.348, 5.865, 10.625], [4.323, 5.068, 6.029], [4.935, 0.464, 17.172], [3.863, 10.158, 12.621], [4.746, 4.981, 10.19], [5.189, 3.599, 8.152], [0.678, 2.093, 9.245], [5.562, 2.706, 5.772], [10.401, 8.326, 12.394], [8.28, 10.356, 7.502], [6.791, 1.261, 12.117], [6.818, 10.139, 8.185], [4.544, 0.043, 5.383], [3.175, 2.388, 11.159], [6.098, 5.426, 12.838], [8.016, 9.492, 11.981], [9.773, 9.596, 10.012], [5.759, 1.071, 5.936], [3.595, 9.379, 7.533], [2.654, 6.53, 10.86], [4.594, 2.343, 10.386], [9.48, 6.137, 7.156], [3.049, 3.908, 11.807], [8.721, 3.647, 7.506], [3.735, 7.748, 5.524], [1.679, 8.867, 9.754], [0.486, 8.895, 5.899], [10.016, 2.43, 10.31], [8.817, 7.381, 10.528], [1.92, 6.02, 6.704], [4.563, 8.34, 8.337], [8.558, 2.943, 12.432], [1.916, 9.595, 5.454], [6.9, 3.28, 10.288], [0.292, 7.362, 5.33], [2.822, 8.132, 10.585], [7.052, 2.836, 11.844], [8.717, 0.44, 6.031], [3.476, 9.358, 5.905], [0.119, 4.393, 5.747], [10.071, 3.192, 6.742], [9.943, 3.412, 11.635], [9.642, 1.796, 6.029], [0.574, 0.648, 8.529], [5.298, 9.782, 11.959], [3.233, 1.093, 12.141], [6.054, 3.752, 12.723], [8.234, 5.179, 7.643], [4.062, 4.079, 14.669], [5.866, 0.78, 7.532], [6.62, 5.917, 21.174], [2.359, 8.168, 15.522], [4.871, 7.031, 20.883], [3.24, 6.945, 16.978], [6.618, 4.544, 22.646], [4.867, 9.483, 18.526], [1.372, 3.254, 22.274], [6.568, 5.784, 19.078], [3.121, 4.545, 22.645], [6.563, 8.333, 18.913], [8.371, 8.504, 22.27], [6.713, 1.723, 17.486], [1.373, 9.759, 20.688], [10.138, 0.416, 19.023], [8.229, 4.492, 18.521], [10.128, 5.227, 18.916], [3.119, 5.917, 21.172], [3.12, 9.794, 22.646], [10.121, 0.671, 21.17], [10.12, 4.547, 22.647], [3.121, 2.104, 22.701], [6.621, 7.354, 22.699], [1.522, 4.539, 18.498], [1.372, 4.508, 20.691], [1.492, 7.957, 13.609], [1.282, 10.472, 16.987], [0.953, 9.971, 14.189], [10.084, 1.911, 15.28], [4.872, 5.594, 16.909], [8.369, 4.509, 20.692], [8.371, 3.253, 22.274], [10.099, 8.334, 18.601], [10.121, 2.106, 22.698], [3.12, 7.353, 22.697], [4.871, 1.782, 20.884], [10.121, 7.356, 22.698], [7.952, 7.943, 16.929], [2.937, 8.388, 18.373], [6.508, 5.723, 14.328], [8.369, 9.758, 20.686], [6.927, 2.396, 15.468], [1.198, 2.773, 17.543], [5.029, 8.07, 16.978], [3.108, 0.396, 19.036], [8.37, 7.033, 20.883], [4.949, 2.956, 17.069], [8.33, 0.276, 16.859], [10.194, 1.493, 17.222], [1.456, 6.088, 13.748], [8.715, 2.719, 17.762], [1.197, 9.406, 18.689], [6.62, 0.668, 21.174], [3.211, 3.265, 18.854], [6.693, 0.35, 19.02], [10.12, 9.797, 22.64], [1.372, 8.504, 22.27], [4.87, 9.755, 20.689], [1.372, 1.785, 20.884], [8.33, 9.318, 18.439], [3.26, 1.75, 17.484], [4.872, 4.506, 20.689], [6.621, 2.104, 22.7], [6.621, 9.795, 22.645], [4.871, 8.501, 22.273], [3.176, 5.803, 18.985], [8.37, 1.784, 20.883], [3.12, 0.668, 21.175], [5.788, 4.204, 15.49], [1.37, 7.034, 20.882], [4.897, 4.381, 18.615], [10.12, 5.919, 21.175], [4.872, 3.253, 22.272], [6.561, 6.994, 17.434], [8.423, 0.985, 14.433], [1.84, 3.893, 14.553], [1.892, 5.421, 16.728], [2.871, 8.838, 12.096], [6.575, 3.193, 18.906], [7.386, 5.173, 16.84], [2.678, 1.577, 15.55], [4.608, 6.016, 12.513], [2.254, 10.271, 15.285], [3.806, 9.998, 14.181]]}, "structure_after_r2SCAN": {"cell_angstrom": [10.5, 10.5, 28.0], "elements": "O O Si O O O O O O Si Si Si Si O O Si O Si O O O Si Si O O Si O O Si O O O O Si O Si Si O O Si O O O O O O O O Si O O O Si O O O O Si Si Si Si O Si Si O O O O O Si O O Hf O O Hf O Hf Hf O O O Hf Hf O O Hf O Hf O Hf O O O Hf O Hf O O O O O Hf O O O O O O O O O O O O O O O O Hf O O Hf Hf O O O Hf O O Hf Hf O O O Hf O O Hf Hf O Hf Hf Hf Ti Pr Pr O O O O O O Ti O", "tags": "11001001010010001110111011101010100111100110100101100101011000010011101021212121212121112222221211111221222211121111211111121122221122221221212211111111111", "positions_angstrom": [[0.633, 3.463, 12.733], [4.262, 8.491, 9.914], [0.344, 5.976, 6.226], [9.718, 9.804, 5.415], [7.21, 5.855, 11.689], [4.152, 6.838, 7.913], [7.251, 0.693, 5.299], [9.609, 4.891, 10.966], [0.529, 8.757, 7.533], [6.692, 10.338, 11.396], [0.458, 9.596, 8.905], [3.5, 6.407, 6.486], [3.726, 5.41, 11.325], [6.832, 5.11, 6.776], [0.654, 3.058, 7.958], [5.507, 4.121, 6.644], [6.785, 10.392, 9.789], [9.316, 8.767, 11.316], [7.823, 5.628, 9.123], [6.113, 8.684, 7.919], [2.146, 2.233, 9.947], [5.421, 3.613, 9.708], [8.402, 5.895, 10.616], [4.323, 5.068, 6.029], [4.721, 0.881, 17.328], [3.817, 10.254, 12.642], [4.784, 5.027, 10.153], [5.189, 3.599, 8.152], [0.715, 2.094, 9.251], [5.562, 2.706, 5.772], [10.408, 8.584, 12.458], [8.28, 10.356, 7.502], [6.843, 1.306, 12.099], [6.818, 10.139, 8.185], [4.544, 0.043, 5.383], [3.199, 2.453, 11.129], [6.127, 5.426, 12.804], [7.958, 9.484, 11.944], [9.75, 9.613, 9.985], [5.759, 1.071, 5.936], [3.595, 9.379, 7.533], [2.678, 6.577, 10.843], [4.642, 2.381, 10.402], [9.48, 6.137, 7.156], [3.057, 3.974, 11.744], [8.721, 3.647, 7.506], [3.735, 7.748, 5.524], [1.675, 8.886, 9.765], [0.486, 8.895, 5.899], [10.124, 2.412, 10.398], [8.944, 7.383, 10.611], [1.92, 6.02, 6.704], [4.563, 8.34, 8.337], [8.569, 3.016, 12.42], [1.916, 9.595, 5.454], [6.951, 3.303, 10.222], [0.292, 7.362, 5.33], [2.826, 8.179, 10.613], [7.081, 2.879, 11.782], [8.717, 0.44, 6.031], [3.476, 9.358, 5.905], [0.119, 4.393, 5.747], [10.071, 3.192, 6.742], [9.991, 3.469, 11.668], [9.642, 1.796, 6.029], [0.574, 0.648, 8.529], [5.272, 9.878, 12.022], [3.202, 1.161, 12.107], [6.047, 3.766, 12.644], [8.234, 5.179, 7.643], [3.939, 4.477, 14.748], [5.866, 0.78, 7.532], [6.429, 6.378, 21.324], [2.167, 8.565, 15.708], [4.68, 7.491, 21.033], [3.052, 7.378, 17.157], [6.427, 5.005, 22.796], [4.676, 9.922, 18.695], [1.181, 3.714, 22.424], [6.365, 6.226, 19.23], [2.931, 5.005, 22.795], [6.396, 8.788, 19.088], [8.18, 8.964, 22.42], [6.516, 2.177, 17.648], [1.182, 10.219, 20.837], [9.959, 0.896, 19.141], [8.039, 4.943, 18.668], [9.938, 5.665, 19.05], [2.928, 6.378, 21.321], [2.929, 10.255, 22.796], [9.93, 1.131, 21.32], [9.93, 5.007, 22.797], [2.93, 2.564, 22.851], [6.43, 7.814, 22.849], [1.326, 4.972, 18.629], [1.181, 4.969, 20.84], [1.45, 8.292, 13.74], [1.189, 10.988, 17.114], [0.887, 10.369, 14.256], [9.929, 2.336, 15.378], [4.683, 6.023, 17.043], [8.178, 4.969, 20.841], [8.18, 3.714, 22.424], [9.936, 8.828, 18.726], [9.93, 2.566, 22.848], [2.929, 7.814, 22.846], [4.68, 2.243, 21.033], [9.93, 7.817, 22.848], [7.766, 8.426, 17.086], [2.751, 8.842, 18.54], [6.538, 5.766, 14.286], [8.178, 10.219, 20.836], [6.708, 2.822, 15.633], [1.021, 3.239, 17.59], [4.846, 8.504, 17.153], [2.913, 0.851, 19.19], [8.179, 7.494, 21.032], [4.747, 3.378, 17.24], [8.153, 0.728, 16.98], [10.005, 1.95, 17.317], [1.479, 6.435, 13.845], [8.532, 3.183, 17.876], [1.033, 9.907, 18.828], [6.429, 1.128, 21.323], [2.995, 3.689, 18.99], [6.512, 0.8, 19.157], [9.929, 10.257, 22.79], [1.181, 8.964, 22.42], [4.679, 10.216, 20.839], [1.181, 2.246, 21.033], [8.156, 9.791, 18.599], [3.035, 2.169, 17.618], [4.681, 4.967, 20.838], [6.43, 2.564, 22.849], [6.43, 10.255, 22.795], [4.68, 8.962, 22.422], [2.978, 6.242, 19.124], [8.179, 2.245, 21.032], [2.929, 1.128, 21.324], [5.59, 4.641, 15.667], [1.179, 7.494, 21.031], [4.686, 4.814, 18.774], [9.929, 6.379, 21.324], [4.681, 3.713, 22.422], [6.392, 7.459, 17.615], [8.159, 1.425, 14.604], [1.682, 4.24, 14.709], [1.734, 5.832, 16.861], [2.855, 8.923, 12.114], [6.388, 3.646, 19.052], [7.215, 5.673, 16.997], [2.583, 1.974, 15.606], [4.666, 6.067, 12.456], [2.153, 10.676, 15.37], [3.662, 10.159, 14.208]]}, "notes_on_the_results": {"known_limit": "Where our DFT code holds a lanthanide's 4f shell in the core, it uses pslibrary's PAW files with an added f projector. That projector was set by agreement with VASP, so a repeat in VASP isn't wholly independent. "}, "run_times": ["melt and quench of 2 cells with the learned potential PET-MAD, 64 runs (155 atoms): 2,982 to 7,378 s each on 4 vCPUs (AMD EPYC, Intel Xeon).", "r²SCAN relaxation in our DFT code, 128 runs (155 atoms): 131 to 1,157 s each on 16 vCPUs (AMD EPYC, Intel Xeon).", "HSE06 single point in our DFT code, 4 runs (155 atoms): 582 to 663 s each on 16 vCPUs (AMD EPYC)."]}